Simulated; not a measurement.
{"formula": "CoOF3", "space_group": "C2/m", "property": "magnetic ground state among collinear orders", "method": {"name": "r²SCAN+U+rVV10 (U = 2.3 eV on Co)", "program": "dft", "known_error": "On oxides and halides with a U in our tests, it told rightly whether a magnet has a net moment or is an antiferromagnet in 158 of 184, missed measured ordered moments by 0.3 μB on average, and gave an order to 10 of 11 that really have none. Its competing phases and elements may have used any of our builds. Put on one zero, their energies agreed within 0.13 meV per atom in nine of ten, but about one magnetic run in fifty ended in another state."}, "notes": ["The moments are spins alone, and a site's is that within a sphere whose radius is about 0.4 of its atom's shortest bond.", "A label such as F1 counts that element's sites, in the structure's order.", "In our tests on five chlorides and bromides, the gap in r²SCAN with a U was up to 1.5 eV too narrow. We have tested no fluoride, whose gap may be several eV too narrow."], "caution": "Some of these results are doubtful; see the notes after them.", "values": {"magnetic_order": "antiferromagnetic", "kind_of_order_is_decided_in_this_method": false, "net_moment_μB_per_formula_unit": 0.0, "site_moments_μB": {"Co": [3.08, -3.08], "O": [0.55, -0.55], "F1": [0.22, -0.22]}, "list_of_orders": [{"order": "the ground state's order (spins opposed in 2/3 of the Co–Co pairs at 3.13 Å and none at 4.85 Å)", "energy_meV_per_magnetic_atom": -19.6}, {"order": "spins opposed in 2/3 of the Co–Co pairs at 3.13 Å and all at 4.85 Å", "energy_meV_per_magnetic_atom": -19.1}, {"order": "spins opposed in all of the Co–Co pairs at 3.13 Å and 1/3 at 4.85 Å", "energy_meV_per_magnetic_atom": -12.3}, {"order": "spins opposed in 1/3 of the Co–Co pairs at 3.13 Å and half at 4.85 Å", "energy_meV_per_magnetic_atom": -9.9}, {"order": "parallel spins", "energy_meV_per_magnetic_atom": 0}]}, "structure": {"cell": {"a": 9.242, "b": 5.518, "c": 4.82, "beta": 108.19}, "sites": [["Co", "4i", 0.1682, 0, 0.493], ["O", "4i", 0.4507, 0, 0.3834], ["F", "4i", 0.0485, 0, 0.7512], ["F", "8j", 0.1911, 0.2647, 0.2537]], "relaxed_in": "r²SCAN+U+rVV10 (U = 2.3 eV on Co)", "starting_structure": "a calculated one from the Alexandria database"}, "ground_state": {"method": "r²SCAN+U+rVV10", "program": "dft", "energy_above_hull_meV_per_atom": 138}, "notes_on_the_results": {"notes": ["By their coarse meshes of k-points, the list's energies can be several meV off.", "The crystal holds O₂ or O₃ units that are hardly reduced. They gain from oxygen's fitted energy without having reacted, so it looks more stable than it is.", "Spins are opposed in 2/3 of the Co–Co pairs at 3.13 Å. The spins form alternating (010) layers, 2.8 Å apart.", "This is the lowest state found from 20 collinear starts. The list's distances and energies, per Co, are from rougher runs with fewer k-points, on the structure relaxed from parallel spins. With the two compared states relaxed and with the full k-points, this state lies 27 meV per Co below parallel spins. The list leaves out further states, from −6.6 up.", "By our own fit to the orders' energies, the couplings compete. So a non-collinear order, which this search leaves out, may be lower.", "The electrons with a U may settle in several states, and this is the lowest that a search found in this cell."]}}